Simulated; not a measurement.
{"formula": "CdZnTe2", "space_group": "P-4m2", "property": "band gap", "method": {"name": "HSE06, without phonons or spin–orbit coupling, but for the values that name the coupling", "program": "dft", "known_error": "In our tests on 150 semiconductors to which it gave 1 to 4 eV, HSE06 missed the measured gap by 0.3 eV on average, and was up to about 1 eV too narrow in ionic ones."}, "notes": ["The change that spin–orbit coupling makes to the gap is from HSE06 made self-consistent with it.", "In our tests on 16 gaps under 4 eV, HSE06 with the coupling was 0.2 eV narrower than measured on average, and it can be 1 eV narrower in an ionic crystal."], "values": {"band_gap_eV": 1.82, "gap_type": "direct", "valence_top_at": "Γ", "conduction_bottom_at": "Γ", "least_direct_gap_eV": 1.82, "band_gap_with_spin_orbit_eV": 1.52, "least_direct_gap_with_spin_orbit_eV": 1.52}, "structure": {"cell": {"a": 4.436, "c": 6.346}, "sites": [["Cd", "1a", 0, 0, 0], ["Zn", "1c", 0.5, 0.5, 0.5], ["Te", "2g", 0, 0.5, 0.2705]], "relaxed_in": "r²SCAN+rVV10", "starting_structure": "a calculated one from the Open Quantum Materials Database"}, "ground_state": {"method": "r²SCAN+rVV10", "program": "dft", "energy_above_hull_meV_per_atom": 12, "band_gap_eV": 1.38, "band_gap_with_spin_orbit_eV": 1.11, "magnetic_order": "none"}, "notes_on_the_results": {"notes": ["The remaining notes are on the crystal's structure and ground state.", "Another structure of this formula, one from the Materials Project in space group I-42d, lies 8 meV per atom below the crystal."]}, "run_times": {"this_property": ["HSE06 single point with band energies (4 atoms, 108 k-points, bands at 2 k-points): 14 s on 16 vCPUs (AMD EPYC).", "HSE06 single point (4 atoms, 32 k-points): 8 s on 16 vCPUs (AMD EPYC).", "HSE06+SOC single point (4 atoms, 32 k-points): 19 s on 16 vCPUs (AMD EPYC).", "Together these used 11 vCPU-minutes."]}}